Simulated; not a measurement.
{"formula": "MoO3", "space_group": "P2_1/c", "property": "large polarons", "method": {"name": "r²SCAN, by Fröhlich's model and Feynman's solution of it, from the band masses, the Born charges and the vibrations at Γ", "program": "dft", "known_error": "In our tests on six simple semiconductors and halides, the electrons' coupling lay within 20% of the value that follows from measurements in five (listed by Devreese, arXiv:cond-mat/0004497) and was half of it in CuCl (whose measured phonon we took from memory), and holes, edges of d or f bands and compounds of Pb, Bi or Po weren't tested."}, "notes": ["Masses are in electron masses, at the polar phonons' energy from each band edge, and α is the Fröhlich coupling. The model leaves out short-range forces, which can trap a carrier whatever its α.", "The remaining notes are on the crystal's structure and ground state.", "The gap in r²SCAN is typically 20 to 30% too narrow, by our tests."], "structure": {"cell": {"a": 7.19, "b": 7.621, "c": 10.529, "beta": 131.95}, "sites": [["Mo", "4e", 0.0381, 0.0437, 0.2871], ["Mo", "4e", 0.4582, 0.5352, 0.7084], ["O", "4e", 0.0226, 0.239, 0.7297], ["O", "4e", 0.2074, 0.0135, 0.9976], ["O", "4e", 0.2139, 0.0536, 0.5039], ["O", "4e", 0.2838, 0.5354, 0.2831], ["O", "4e", 0.2859, 0.5361, 0.7879], ["O", "4e", 0.4901, 0.7389, 0.2074]], "relaxed_in": "r²SCAN", "starting_structure": "a calculated one from the Materials Project"}, "values": {"electron_frohlich_coupling": 2.42, "electron_polaron_binding_meV": 159, "electron_polaron_mass_m_e": null, "hole_frohlich_coupling": null, "hole_polaron_binding_meV": null, "hole_polaron_mass_m_e": null, "mean_longitudinal_polar_phonon_meV": 66}, "ground_state": {"method": "r²SCAN", "program": "dft", "energy_above_hull_meV_per_atom": 0, "magnetic_order": "none"}, "notes_on_the_results": {"notes": ["ε∞ is 5.48 and ε₀ is too large to be sure of, and 1/ε∞ − 1/ε₀, as a mean over directions, is 0.165. The longitudinal polar modes that screen most lie between 22 and 122 meV. One mean stands for them only roughly.", "Electrons, at Γ: the conductivity mass is 0.69, and α uses ⟨√m⟩² = 0.88. Summed over the polar modes, α is 2.42, and with a mean phonon of 63 meV the length √(ħ/2mω) is 8.2 Å. The polaron is bound by 159 meV, and its mass is 1.4. With the band's anisotropy, the coupling adds to the polaron's mass, to first order, as α = 3.35 would in a round band. By direction and band, the masses run from about 0.38 to 13 or more, so one mass stands for them only roughly. The band is no ellipsoid, and by a rough estimate its warping could change the polaron's mass by over a fifth. So the polaron's mass counts as no value.", "Holes, at Γ: by our interpolation, one of their bands is flat, or curves the other way, in some direction, so no mass is given, and the model isn't applied.", "Each band within 0.12 eV of an edge is calculated out to 0.4 Å⁻¹ from it, and interpolated smoothly between the calculated directions. The conductivity mass is from the carriers' mean squared speed in those bands, by Boltzmann's weights. Their kT is set to two fifths of the phonons' energy, so that a parabolic band's current would be carried at that energy.", "For the coupling and the range of masses, a band is taken as a parabola in each direction, which understates α and the polaron's mass where it flattens further out. Where it doesn't reach the phonons' energy, the parabola is fitted where it comes nearest to that, and is rough. In the coupling, a split-off band counts by its Boltzmann factor at 300 K, or is left out if it's over 0.04 eV away and flat in some direction. A polaron's mass is the conductivity mass times the factor that Feynman's whole solution gives for the ellipsoid that best fits its band."]}, "run_times": {"this_property": ["r²SCAN DFPT Γ-point phonons, permittivity and Born charges with their ground state (32 atoms, 36 k-points, 96-point k-mesh for the field's response in a reduced basis): 21 min on 16 vCPUs (AMD EPYC).", "r²SCAN single point with band energies (32 atoms, 24 k-points, bands at 105 k-points): 28 s on 16 vCPUs (AMD EPYC).", "r²SCAN single point with band energies (32 atoms, 24 k-points, bands at 169 k-points): 3.2 min on 4 vCPUs (Intel Xeon).", "Together these used 5.9 vCPU-hours."]}}